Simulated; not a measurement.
{"formula": "Ce2O2IBr", "space_group": "P4mm", "property": "relaxed structure and formation energy", "method": {"name": "r²SCAN+U (U = 1 eV on Ce)", "program": "dft", "known_error": "On oxides and halides of Ce and uranium in our tests, it missed measured formation enthalpies by 0.04 eV per atom on average."}, "notes": ["The values with spin–orbit coupling rest on a further run, with no atom moved and the spins started along c. All the others leave it out.", "The hull is built from a list of measured and predicted phases of these elements, in the same method. Most of those were relaxed by a learned potential and then loosely by DFT, which in a few left the potential's cell as it was.", "The energies of the metals with a U, and of O₂, F₂ and Cl₂, each have a shift that is fitted to measured formation enthalpies.", "A label such as Ce1 counts that element's sites, in the structure's order.", "Our list of phases has no other structure of this formula, so none was compared.", "The formation energy isn't corrected for spin–orbit coupling.", "In our tests on UO₂, CeO₂ and CeF₃, the gap in r²SCAN+U was about 1 to 3 eV too narrow (against the measured gaps in Chen and Kaltsoyannis, J. Phys. Chem. C 126, 11426, 2022; Lukens et al., Chemical Science, 2023; and Itoh et al., Journal of Luminescence, 2009).", "r²SCAN+U can choose the wrong magnetic order, or give one to a crystal that really has none."], "caution": "Some of these results are doubtful; see the notes after them.", "values": {"formation_energy_eV_per_atom": -3.191, "energy_above_hull_meV_per_atom": 5, "band_gap_eV": 1.36, "gap_is_direct": true, "least_direct_gap_eV": 1.36, "density_g_per_cm3": 5.8, "volume_Å3_per_atom": 24.75, "magnetic_order": "ferromagnetic", "kind_of_order_is_decided_in_this_method": false, "net_moment_μB_per_formula_unit": 2.0, "band_gap_with_spin_orbit_eV": 1.34, "dimensions_of_bonding": 2, "is_polar": true, "nearest_neighbours_Å": {"Ce–O": 2.36, "Ce–Br": 3.29, "Ce–I": 3.46}, "neighbours": {"Ce1": "4 O at 2.37 Å and 4 Br at 3.29 Å", "Ce2": "4 O at 2.36 Å and 4 I at 3.46 Å [CeO₄I₄ square antiprism]", "O": "4 Ce (2 at 2.36 and 2 at 2.37 Å)", "I": "4 Ce at 3.46 Å", "Br": "4 Ce at 3.29 Å"}, "shortest_distances_of_other_pairs_Å": {"Ce–Ce": 3.74}, "lowest_mixture_of_other_formulas": [{"formula": "CeOBr", "space_group": "P4/nmm", "share_of_atoms": 0.5, "formation_energy_eV_per_atom": -3.305, "structure_is_from": "the Materials Project"}, {"formula": "CeOI", "space_group": "P4/nmm", "share_of_atoms": 0.5, "formation_energy_eV_per_atom": -3.088, "structure_is_by_analogy": true}], "energy_above_that_mixture_meV_per_atom": 5}, "structure": {"cell": {"a": 4.09, "c": 8.877}, "sites": [["Ce", "1a", 0, 0, 0], ["Ce", "1b", 0.5, 0.5, 0.2677], ["O", "2c", 0.5, 0, 0.135], ["I", "1a", 0, 0, 0.4824], ["Br", "1b", 0.5, 0.5, 0.823]], "relaxed_in": "r²SCAN+U (U = 1 eV on Ce)", "before_relaxation": {"source": "a calculated one from the Open Quantum Materials Database", "space_group": "P4mm", "cell": {"a": 4.181, "c": 7.886}, "sites": [["Ce", "1a", 0, 0, 0], ["Ce", "1b", 0.5, 0.5, 0.2986], ["O", "2c", 0.5, 0, 0.1528], ["I", "1a", 0, 0, 0.5294], ["Br", "1b", 0.5, 0.5, 0.8154]]}}, "notes_on_the_results": {"notes": ["DFT reaches this structure both by itself and after a learned potential has taken the relaxation's first steps. No distortion of lower symmetry was looked for, except any that an order of spins or orbitals brings, so the crystal may be unstable against one.", "The lowest orders that were compared lie within 1 meV per magnetic atom of each other, so in this method the crystal would order only below about 10 K, if at all, unless other pairs of spins couple more strongly.", "The crystal's relaxation moved far from the starting structure.", "Through its 4 O and 4 Br, Ce1 shares faces with 4 Ce, edges with 4 Ce, and corners with 4 Ce. Through its 4 O and 4 I, Ce2 shares faces with 4 Ce, edges with 4 Ce, and corners with 4 Ce.", "The strongest bonds, judged by their lengths, form layers, and the shortest contact between those is I–Br at 4.18 Å.", "The formation energy is relative to Ce's fitted energy, O₂'s fitted energy, solid I₂ and solid Br₂.", "The relaxed crystal is itself among the listed phases, one from OQMD.", "The magnetic order is undecided, since the lowest states are too close to rank with confidence.", "An order of the f orbitals strains the crystal by up to 0.3% and shifts atoms by up to 0.02 Å, which is averaged out in the structure that is given.", "Occupations of the f shells' natural orbitals, out of 1 for each spin, with U = 1 eV on Ce: Ce1, majority 0.99, 0.03, 0.02 × 3, 0.01 × 2 and minority 0.02 × 4, 0.01 × 3; Ce2, majority 0.99, 0.03, 0.02 × 3, 0.01 × 2 and minority 0.02 × 4, 0.01 × 3.", "The electrons with a U may settle in several states, and this is the lowest that a search found in this cell. The orbitals with a U have less symmetry than the starting structure, and the atoms were free to follow. The moment on Ce is the spin alone, without the orbital moment, which opposes the spin and is usually larger.", "The band gap is direct, at Γ. Both edges of the gap belong to the majority spin. The valence bands are as high at Z, to within 0.01 eV."]}, "run_times": {"relaxation_and_ground_state": ["The learned potential PET-MAD, first guess at the structure, which DFT may not use (6 atoms): 10 s on 4 vCPUs (Intel Xeon).", "r²SCAN+U single point, 36 runs: from 27 s (12 atoms, 24 k-points, spin-polarised, light settings) to 2.6 min (6 atoms, 64 k-points, spin-polarised) on 4 vCPUs (Intel Xeon), summing to 38 min.", "r²SCAN+U search for the lowest filling of the orbitals, 5 runs (6 atoms, spin-polarised, light settings): from 16 s (18 k-points) to 98 s (16 k-points) on 4 vCPUs (Intel Xeon), summing to 5.2 min.", "r²SCAN+U relaxation, 6 runs (6 atoms, spin-polarised): from 49 s (64 k-points, 2 steps) to 3.4 min (64 k-points, 13 steps) on 4 vCPUs (Intel Xeon), summing to 9.3 min.", "r²SCAN+U relaxation, 4 runs (spin-polarised): from 59 s (6 atoms, 252 k-points, 2 steps) to 3.3 min (12 atoms, 160 k-points, 2 steps) on 16 vCPUs (Intel Xeon), summing to 7.0 min.", "r²SCAN+U single point with band energies (6 atoms, 320 k-points, bands at 99 k-points, spin-polarised): 47 s on 16 vCPUs (Intel Xeon).", "r²SCAN+U single point with band energies, 2 runs (6 atoms, spin-polarised): 31 s (48 k-points, bands at 14 k-points) and 1.8 min (320 k-points, bands at 8 k-points) on 4 vCPUs (Intel Xeon).", "r²SCAN+U+SOC single point with band energies (6 atoms, 48 k-points, bands at 14 k-points): 73 s on 4 vCPUs (AMD EPYC).", "Together these used 5.8 vCPU-hours."]}}